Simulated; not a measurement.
{"formula": "Ba3AgSi2O8", "space_group": "C2/m", "property": "magnetic ground state among collinear orders", "method": {"name": "r²SCAN", "program": "dft", "known_error": "On insulators without a U in our tests, it told rightly whether a magnet has a net moment or is an antiferromagnet in 124 of 135, missed measured ordered moments by 0.4 μB on average, and gave an order to 9 of 22 that really have none. Its competing phases and elements may have used any of our builds. Put on one zero, their energies agreed within 0.13 meV per atom in nine of ten, but about one magnetic run in fifty ended in another state."}, "notes": ["The moments are spins alone, and a site's is that within a sphere whose radius is about 0.4 of its atom's shortest bond.", "A label such as O1 counts that element's sites, in the structure's order."], "caution": "Some of these results are doubtful; see the notes after them.", "values": {"magnetic_order": "antiferromagnetic", "kind_of_order_is_decided_in_this_method": true, "net_moment_μB_per_formula_unit": 0.0, "site_moments_μB": {"Ag": [0.43, -0.43], "O1": [0.11, -0.11]}, "list_of_orders_from_another_structure_or_filling": [{"order": "the ground state's order (spins opposed in all of the Ag–Ag pairs at 5.69 Å and none at 7.42 Å)", "energy_meV_per_magnetic_atom": -7.4}, {"order": "spins opposed in all of the Ag–Ag pairs at 5.69 Å and all at 7.42 Å", "energy_meV_per_magnetic_atom": -7.2}, {"order": "spins opposed in half of the Ag–Ag pairs at 5.69 Å and none at 7.42 Å", "energy_meV_per_magnetic_atom": -6.3}, {"order": "parallel spins", "energy_meV_per_magnetic_atom": 0}]}, "structure": {"cell": {"a": 9.765, "b": 5.83, "c": 7.423, "beta": 93.25}, "sites": [["Ag", "2a", 0, 0, 0], ["Ba", "2c", 0, 0, 0.5], ["Ba", "4i", 0.3389, 0, 0.8323], ["Si", "4i", 0.3257, 0, 0.2794], ["O", "4i", 0.162, 0, 0.205], ["O", "4i", 0.3289, 0, 0.4956], ["O", "8j", 0.1015, 0.2727, 0.803]], "relaxed_in": "r²SCAN", "starting_structure": "a calculated one from the Alexandria database"}, "ground_state": {"method": "r²SCAN", "program": "dft", "energy_above_hull_meV_per_atom": 65}, "notes_on_the_results": {"notes": ["By their coarse meshes of k-points, the list's energies can be several meV off.", "The runs in the list of orders had another structure, spin state or filling of the orbitals than the ground state, so their energies don't measure the coupling of its spins.", "In a separate calculation of its elastic constants at 0 K, a strain lowered the structure's energy, so it came out mechanically unstable. These values are for it undistorted.", "The crystal's relaxation began in space group P-3m1 with 14 atoms in the primitive cell, and didn't keep that symmetry.", "Spins are opposed in all of the Ag–Ag pairs at 5.69 Å and in none at 5.83 Å. The spins form alternating (100) layers, 4.9 Å apart.", "This is the lowest state found from 13 collinear starts. The list's distances and energies, per Ag, are from rougher runs with fewer k-points, on one structure close to the final one. With the two compared states relaxed and with the full k-points, this state lies 7.4 meV per Ag below parallel spins. The list leaves out further states, from +0.4 up.", "The starting structure's symmetry leaves electrons in a partly filled degenerate level, so strains that split it were tried too, and led to this state.", "Parallel spins gain 140 meV per Ag on leaving the crystal's symmetry, under which the electrons share a degenerate level's orbitals equally. That comes from filling some of those orbitals rather than others, together with the distortion, and mostly from the filling if the atoms hardly move. The comparison of the orders allows for it.", "Without a U, the gap in r²SCAN of a compound with moments on an open d shell can be several times too narrow."]}}